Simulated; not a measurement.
{"title": "Selective deposition: a molecule's loss from a full layer of SiMe₂Cl₂ [dichlorodimethylsilane] on amorphous SiO₂ with 4.1 OH per nm², by H₂O [water]", "notation": "A star marks what is bound to the surface. Where an atom or a bond is called the face's, it may be the layer's.", "scope": "Only a few sorts of loss were searched, and “the by-product” is whatever leaves the layer. No other isomer of what leaves was searched.", "series": [{"series": "Selective deposition: a molecule's loss from a layer of SiMe₂Cl₂ [dichlorodimethylsilane] on each surface, by H₂O [water]", "what_changes": "the surface"}, {"series": "Selective deposition: a molecule's loss from a layer of each inhibitor on amorphous SiO₂ with 4.1 OH per nm², by H₂O [water]", "what_changes": "the inhibitor"}, {"series": "Selective deposition: a molecule's loss from a layer of SiMe₂Cl₂ [dichlorodimethylsilane] on amorphous SiO₂ with 4.1 OH per nm², by each co-reactant", "what_changes": "the co-reactant"}], "method": {"slab": "The slab was cut from a glass that the learned potential PET-MAD-S 1.6 quenched from the melt, and that r²SCAN+rVV10 relaxed to zero stress. Its lower part is held, and the cut bonds there are capped with H or OH. That potential chose which silanols to condense, and annealed the top, and r²SCAN+rVV10 then chose among several forms. It carries a layer of SiC₂H₆Cl from SiMe₂Cl₂, held by Si–O bonds, in place of some of the face's H (SiMe₂Cl₂ + H* → SiC₂H₆Cl* + HCl), with 4 in the cell, or 2.8 per nm². Learned potentials proposed that packing, and it's full by our own criterion. For each sort of loss up to three molecules were tried, from the half that the potential finds better held (or the nearest pairs, for a disulfide), and the easiest is given. A weaker one may go sooner, and the last ones later. For this record DFT relaxed all but the 34 held atoms of the slab's 137 (Si₃₃C₈H₃₂O₆₀Cl₄), in a periodic cell of 12.05 by 12.04 Å at 91° (1.45 nm²) that is 30 Å high.", "dft": "Plane-wave PAW DFT, with a cutoff of 540 eV (around which the plane waves fade out), the Γ point alone, Gaussian smearing of 0.01 eV and a dipole correction. Each gas is one molecule in a box, at the same cutoff. Structures were converged on r²SCAN+rVV10's own forces, to 0.03 eV/Å unless a doubt says otherwise, by our optimiser, in which a learned potential only chooses the next point. Each energy is then a single point with a search for lower electronic states, magnetic ones included. The values in HSE06-D3(BJ), optB88-vdW, rev-vdW-DF2 and ωB97M-V are such single points on r²SCAN+rVV10's structures, and not those methods' own minima or saddles.", "search_for_poses": "The bound state is the lowest unreacted one that the searches for reactions met, so only places near the reacting sites were tried.", "search_for_reactions": "The sorts of reaction were chosen by rule, from the molecule's groups and the face's sites. Each was searched with the potential PET-MAD (PET-MAD-S 1.6, learned from r²SCAN without spin), with D3(BJ) added, from many docked starts at a few sites of each kind, by climbing from half-made bonds and by driving them. DFT followed the likeliest paths of the likeliest sorts, going by their tops and by how firmly their products are held. A product is its own path's, and a lower one may lie at another site. A saddle has a negative curvature in DFT, and was followed down on both sides. No barrier was searched for between the gas, the bound state and a path's own start. A lower path, or another reaction altogether, may exist.", "warnings": "The optimiser's points go through the program's interface for dynamics, which can warn of a trajectory's energy whenever the search jumps to an unrelated structure. A real change of electronic state at a given structure shows against its single point, and is then listed as a doubt.", "states": "All of these are r²SCAN+rVV10's, unless a key names another method. An atom's number is its place in the cell, and a bonded neighbour is any atom within about 1.3 times the sum of the covalent radii, which at a saddle can be a mere contact. Energies count from the surface before the step, with any arriving gas far away. An imaginary wavenumber is from DFT's curvature along a direction that the optimiser's model gave, so its size is a lower limit. A slab's gap and edges are those of the whole thin slab at its k-points, surface states and underside included, so they aren't the material's own. Where a molecule has no bound empty level, its LUMO is a state of its box. The dipole is the whole cell's, and is positive where its positive end is on top. Lists of vibrations hold the other atoms still, and so can give a smaller imaginary one. Positions are those of the molecule and the atoms that hold it, with the vacuum along +z."}, "known_errors": ["This method's transition states missed our check against measurements: r²SCAN+rVV10 put 18 of 19, mostly of small molecules on silicon and metals, lower against the gas than experiments do, and was off by 0.38 eV on average (76% of their mean size, or 3.7 decades in a rate at 250 °C), and rev-vdW-DF2 by 0.30 eV (59%). A second check judged r²SCAN+rVV10's mean errors by pass marks that we fixed beforehand. Its measurements are mostly of small molecules, and its desorptions mostly of weakly bound ones, near 200 K. The 55 free-energy barriers to desorption from metals were 22% off, mostly too high, which passes, but is no better than guessing one value for all (rev-vdW-DF2 was 30% off, mostly too low, and misses). Without Au and Ag r²SCAN+rVV10's error is 32%, which would miss. The 31 on bare oxides and graphite were 18% off, which passes (rev-vdW-DF2 was 29% off, and misses). The 20 prefactors of desorption were 1.5 decades off, mostly too high, which only just passes, but is no better than guessing one value for all. The 16 free-energy barriers to a first reaction on metals were 26% off, mostly too low, which misses (rev-vdW-DF2 was 26% off, mostly too low, and misses). The 14 free-energy barriers to a layer's decomposition on metals were 51% off, mostly too high, which misses, and is no better than guessing one value for all (rev-vdW-DF2 was 50% off, and misses). The worst was four times too high, in a perfect layer that left its fragments no free site, and 3 more layers gave no value. The 10 chances that a precursor reacts at a collision were 4.2 decades off, too high in 8, which misses, and is no better than guessing one value for all (rev-vdW-DF2 was 4.0 decades off, too high in 8, and misses). About half of those references are our estimates from the dose that saturates a face, whereas the calculation is for its best site. The 12 chances that H₂ or CH₄ reacts at a collision with a metal were 1.6 decades off, too high in 12, which passes (rev-vdW-DF2 was 1.0 decades off, too high in 10, and passes). The 43 full layers' densities were 27% off, which misses. On metals the outcome was right for 42 of 43 molecules that react on heating, and 18 of 27 that leave whole, which misses. Another 5 of its slowest cases hadn't ended. No rate was checked for a precursor of Mo, Ru or Hf, on a native oxide, or for any precursor on a layer.", "Outside the rates, energies are electronic ones, extrapolated to no smearing, with no zero-point, thermal or entropy terms and no spin–orbit coupling. They hold for this slab and coverage, and the slab's size wasn't varied for this case.", "The layer is one small, perfect patch, and its neighbours' rearranging adds noise to every energy. A molecule beside a gap, a step or an earlier loss may go much sooner. One that has made further bonds to the face or to its neighbours, which this layer leaves out, may go much later.", "These are calculated steps on ideal slabs, and no forecast of whether or where a film grows, even where the methods agree. A rule that we built on such steps called 22 of 50 published cases of selective deposition rightly (44%), where always saying “no selectivity” gets 25.", "The SiO₂ slab isn't in its lowest form. The values here count from the slab as it was prepared, unless they say otherwise."], "doubts": ["This is one patch of 1.5 nm² of one glass, whose sites differ from each other and from other patches'. It has strained small rings, and hollows about 5 Å deep.", "Some of these results are doubtful; see the notes after them."], "binding": {"value": {"quantity": "adsorption energy, which is negative where it binds. With its sign turned it's the barrier to desorption, if none lies in the way of adsorption", "eV": {"r²SCAN+rVV10": -0.67, "HSE06-D3(BJ)": -0.59, "optB88-vdW": -0.65, "rev-vdW-DF2": -0.59, "ωB97M-V": -0.62}, "agreement": "The slab's 5 methods with dispersion agree on the sign, and span 0.08 eV, or 12% of r²SCAN+rVV10's value."}, "held_by": "2 hydrogen bonds between its O and the face's H, 1 hydrogen bond between its H and the face's Cl and 1 hydrogen bond between its H and the face's O", "shortest_distances_Å": {"its O to the face's H": 1.77, "its H to the face's Cl": 2.25, "its H to the face's O": 1.9}, "states": {"the surface alone": {"bonded_neighbours_Å": {"H94": "O93 0.97", "H96": "O95 0.96"}, "bader_charges_e": {"H94": 0.63, "H96": 0.62}, "gap_eV": {"r²SCAN+rVV10": 5.9, "HSE06-D3(BJ)": 6.75}, "band_edges_from_the_vacuum_eV": {"r²SCAN+rVV10": {"highest_filled": -7.09, "lowest_empty": -1.19}, "HSE06-D3(BJ)": {"highest_filled": -7.71, "lowest_empty": -0.96}}, "dipole_e_Å": 0.11}, "the free molecule": {"bonded_neighbours_Å": {"O138": "H139 0.96, H140 0.96"}, "bader_charges_e": {"O138": -1.13}, "homo_lumo_gap_eV": {"r²SCAN+rVV10": 7.22, "HSE06-D3(BJ)": 7.97}}, "the bound molecule": {"bonded_neighbours_Å": {"H94": "O93 0.98", "H96": "O95 0.97", "O138": "H140 0.97, H139 0.97"}, "bader_charges_e": {"H94": 0.64, "H96": 0.65, "O138": -1.23, "sum over the atoms from the gas": 0.0}, "gap_eV": {"r²SCAN+rVV10": 5.98, "HSE06-D3(BJ)": 6.82}, "dipole_e_Å": 0.1}}, "vibrations": {"method": "r²SCAN+rVV10, harmonic, with imaginary wavenumbers written as negative", "moving_atoms": "H4O2", "zero_point_energy_less_the_reactants_eV": 0.12, "wavenumbers_per_cm": [3678, 3608, 3458, 3332, 1625, 1071, 1018, 955, 757, 600, 544, 493, 433, 411, 304, 255, 173, 144]}, "positions_Å": "O93 9.32 4.23 14.53; H94 9.64 3.94 15.41; O95 7.21 2.85 16.12; H96 8.02 3.03 16.62; O138 9.76 3.16 16.99; H139 10.23 2.33 16.80; H140 10.26 3.64 17.67"}, "reactions": [{"sort": "the group's removal with the co-reactant", "equation": "C₂H₆ClSi* + H₂O → C₂H₇ClOSi + H*", "reacting_bonds": {"where_the_path's_search_began": "with its hydrogen going to an O atom bonded to two Si, for the first molecule that was tried", "bonds_to_form": ["Si108–O138", "H139–O97"], "bonds_to_break": ["O138–H139", "Si108–O97"]}, "outcome": "One saddle was found on the path.", "doubts": ["Some of these results are doubtful; see the notes after them."], "values": [{"quantity": "barrier, from the bound molecule to the highest saddle", "eV": {"r²SCAN+rVV10": 1.47, "HSE06-D3(BJ)": 1.5, "optB88-vdW": 1.45, "rev-vdW-DF2": 1.36, "ωB97M-V": 1.54}, "agreement": "The slab's 5 methods with dispersion span 0.18 eV, or 12% of r²SCAN+rVV10's value."}, {"quantity": "energy of the highest saddle, from the reactants apart", "eV": {"r²SCAN+rVV10": 0.8, "HSE06-D3(BJ)": 0.91, "optB88-vdW": 0.8, "rev-vdW-DF2": 0.77, "ωB97M-V": 0.92}, "agreement": "The slab's 5 methods with dispersion agree on the sign, and span 0.15 eV, or 19% of r²SCAN+rVV10's value."}, {"quantity": "reaction energy with all the products on the surface, from the reactants apart", "eV": {"r²SCAN+rVV10": -0.37, "HSE06-D3(BJ)": -0.25, "optB88-vdW": -0.34, "rev-vdW-DF2": -0.32, "ωB97M-V": -0.31}, "agreement": "The slab's 5 methods with dispersion agree on the sign, and span 0.12 eV, or 32% of r²SCAN+rVV10's value."}, {"quantity": "reaction energy with the by-product in the gas, from the reactants apart", "eV": {"r²SCAN+rVV10": 0.28, "HSE06-D3(BJ)": 0.43, "optB88-vdW": 0.43, "rev-vdW-DF2": 0.24, "ωB97M-V": 0.39}, "agreement": "The slab's 5 methods with dispersion agree on the sign, and span 0.19 eV, or 68% of r²SCAN+rVV10's value."}, {"quantity": "desorption energy of the by-product, which includes the surface's relaxation afterwards, with no barrier searched for", "eV": {"r²SCAN+rVV10": 0.65, "HSE06-D3(BJ)": 0.68, "optB88-vdW": 0.77, "rev-vdW-DF2": 0.57, "ωB97M-V": 0.7}, "agreement": "The slab's 5 methods with dispersion agree on the sign, and span 0.20 eV, or 31% of r²SCAN+rVV10's value."}], "states": [{"state": "the path's start", "is": "a minimum", "energy_eV": 0.5, "lengths_Å": {"Si108–O138": 1.87, "H139–O97": 2.16, "O138–H139": 0.97, "Si108–O97": 1.76}}, {"state": "the saddle", "is": "a saddle", "energy_eV": 0.8, "lengths_Å": {"Si108–O138": 1.79, "H139–O97": 1.39, "O138–H139": 1.08, "Si108–O97": 2.12}, "angles_deg": {"H139–O138–Si108": 91, "O97–Si108–O138": 69, "O138–H139–O97": 130, "Si108–O97–H139": 70}, "imaginary_wavenumber_per_cm": 477, "bonded_neighbours_Å": {"O97": "Si79 1.59, Si108 2.12", "Si108": "O138 1.79, O97 2.12, C113 1.85, C109 1.86, Cl117 2.14", "O138": "H140 0.98, H139 1.08, Si108 1.79", "H139": "O138 1.08"}, "bader_charges_e": {"O97": -1.59, "Si108": 3.02, "O138": -1.39, "H139": 0.67}, "gap_eV": {"r²SCAN+rVV10": 5.25, "HSE06-D3(BJ)": 6.13}, "dipole_e_Å": -0.69}, {"state": "the path's end", "is": "a minimum", "energy_eV": -0.37, "lengths_Å": {"Si108–O138": 1.67, "H139–O97": 0.97, "O138–H139": 2.12, "Si108–O97": 3.48}, "bonded_neighbours_Å": {"O97": "H139 0.97, Si79 1.61", "Si108": "O138 1.67, C113 1.84, C109 1.85, Cl117 2.07", "O138": "H140 0.97, Si108 1.67", "H139": "O97 0.97"}, "bader_charges_e": {"O97": -1.47, "Si108": 3.06, "O138": -1.45, "H139": 0.64}, "gap_eV": {"r²SCAN+rVV10": 5.55, "HSE06-D3(BJ)": 6.41}, "dipole_e_Å": -0.53}, {"state": "the surface after the step", "is": "a minimum", "lengths_Å": {"H139–O97": 0.96}, "bonded_neighbours_Å": {"O97": "H139 0.96, Si79 1.61", "H139": "O97 0.96"}, "bader_charges_e": {"O97": -1.46, "H139": 0.62}, "gap_eV": {"r²SCAN+rVV10": 5.62, "HSE06-D3(BJ)": 6.48}, "band_edges_from_the_vacuum_eV": {"r²SCAN+rVV10": {"highest_filled": -7.29, "lowest_empty": -1.67}, "HSE06-D3(BJ)": {"highest_filled": -7.92, "lowest_empty": -1.44}}, "dipole_e_Å": -0.32}, {"state": "the leaving gas", "is": "a molecule of SiC₂H₇OCl", "lengths_Å": {"Si108–O138": 1.64}, "bonded_neighbours_Å": {"Si108": "O138 1.64, C109 1.84, C113 1.85, Cl117 2.08", "O138": "H140 0.96, Si108 1.64"}, "bader_charges_e": {"Si108": 3.06, "O138": -1.43}, "homo_lumo_gap_eV": {"r²SCAN+rVV10": 7.01, "HSE06-D3(BJ)": 7.34}}], "vibrations_at_its_top": {"method": "r²SCAN+rVV10, harmonic, with imaginary wavenumbers written as negative", "moving_atoms": "C2H8Cl2O2Si", "zero_point_energy_less_the_reactants_eV": 0.03, "wavenumbers_per_cm": [3434, 3139, 3128, 3120, 3102, 3036, 3022, 2267, 1464, 1448, 1445, 1438, 1301, 1283, 1273, 1021, 925, 866, 857, 825, 798, 766, 717, 668, 634, 535, 437, 362, 350, 348, 287, 276, 253, 223, 162, 141, 130, 119, 116, 107, 97, 65, 56, 21, -455]}, "positions_Å": {"the saddle": "Si79 11.28 6.49 14.93; O97 11.69 5.36 15.96; Si108 11.78 5.26 18.08; C109 13.62 5.18 17.90; H110 13.97 5.87 17.13; H111 14.11 5.40 18.85; H112 13.92 4.17 17.61; C113 10.85 6.85 18.24; H114 9.80 6.67 17.97; H115 11.24 7.63 17.59; H116 10.86 7.20 19.27; Cl117 11.58 4.51 20.08; O138 10.77 3.94 17.43; H139 11.02 4.22 16.43; H140 10.97 3.03 17.76", "the surface after the step": "Si79 11.24 6.57 14.89; O97 11.73 5.45 15.95; H139 11.19 4.67 16.10"}, "notes_on_the_results": {"doubts": ["The path's start lies 1.16 eV above the adsorbed complex. No path up to it was converged, so a higher saddle may lie there."]}}], "rates": {"about": "Rates are by transition-state theory, from each named method's energies on r²SCAN+rVV10's structures, with a value for each temperature. The spread is the range of the methods' logarithms. rev-vdW-DF2 and optB88-vdW are close kin, so their agreement shows little. Gases are ideal, with their translation, rigid rotation, symmetry number and spin. Calculated vibrations are r²SCAN+rVV10's harmonic ones, of the whole molecule and of the surface's light atoms that it engages. A small imaginary one counts as real, and any under 50 cm⁻¹ is raised to that. Every site is taken to cover 0.2 nm², to match the calculated one, to ignore its neighbours and to trap each molecule that strikes it while it's empty. Desorption follows from that by detailed balance. “At once” marks a constant over kT/h, about 10¹³ s⁻¹, where this theory fails and no spread is given. A reaction's rate is how fast an unreacted site is converted for good, if that were its only reaction. A layer's group that leaves as a molecule counts as lost only once it's in the gas. The rate includes the wait for a molecule, so it can't exceed the collisions, and methods that all reach that limit may still differ on the barrier. Tunnelling, other conformers and a weakly bound molecule's free gliding are left out, so the spread isn't the whole error. These are single steps on an ideal face, and not rates of growth.", "celsius": [150, 250, 350, 450], "gas_pressure_Pa": 10, "log10_collisions_with_a_site_per_second": [4.8, 4.7, 4.7, 4.7], "the_whole_molecule": {"vibrations": "calculated", "entropy_of_adsorption_J_per_mol_K_at_250_C_and_1_bar": -154, "desorption": {"log10_prefactor_per_second_at_250_C": 16.6, "arrhenius_activation_energy_eV_at_250_C": {"r²SCAN+rVV10": 0.56, "rev-vdW-DF2": 0.48, "optB88-vdW": 0.55, "HSE06-D3(BJ)": 0.49, "ωB97M-V": 0.52}, "log10_rate_constant_per_second": {"r²SCAN+rVV10": [9.9, 11.2, 12.0, 12.6], "rev-vdW-DF2": [10.8, 11.9, 12.7, "at once"], "optB88-vdW": [10.0, 11.3, 12.1, 12.7], "HSE06-D3(BJ)": [10.8, 11.9, 12.6, 13.2], "ωB97M-V": [10.4, 11.6, 12.4, 12.9], "spread": [0.9, 0.7, 0.7, null]}}, "log10_share_of_sites_taken_if_it_did_not_react": {"r²SCAN+rVV10": [-5.1, -6.4, -7.3, -8.0], "rev-vdW-DF2": [-6.0, -7.2, -8.0, -8.5], "optB88-vdW": [-5.3, -6.6, -7.4, -8.1], "HSE06-D3(BJ)": [-6.0, -7.2, -7.9, -8.5], "ωB97M-V": [-5.6, -6.9, -7.7, -8.3], "spread": [0.9, 0.8, 0.7, 0.5]}}, "reactions": [{"equation": "C₂H₆ClSi* + H₂O → C₂H₇ClOSi + H*", "vibrations": "calculated", "over_its_transition_state_from_the_bound_molecule": {"log10_prefactor_per_second_at_250_C": 12.9, "arrhenius_activation_energy_eV_at_250_C": {"r²SCAN+rVV10": 1.39, "rev-vdW-DF2": 1.28, "optB88-vdW": 1.38, "HSE06-D3(BJ)": 1.42, "ωB97M-V": 1.47}, "log10_rate_constant_per_second": {"r²SCAN+rVV10": [-3.7, -0.5, 1.7, 3.2], "rev-vdW-DF2": [-2.4, 0.6, 2.5, 4.0], "optB88-vdW": [-3.5, -0.4, 1.7, 3.3], "HSE06-D3(BJ)": [-4.0, -0.8, 1.4, 3.0], "ωB97M-V": [-4.6, -1.2, 1.0, 2.7], "spread": [2.2, 1.8, 1.5, 1.3]}}, "log10_reverse_rate_constant_per_second": {"r²SCAN+rVV10": [-1.2, 1.3, 3.0, 4.2], "rev-vdW-DF2": [-0.3, 2.0, 3.6, 4.8], "optB88-vdW": [-0.9, 1.6, 3.2, 4.4], "HSE06-D3(BJ)": [-1.1, 1.4, 3.1, 4.3], "ωB97M-V": [-1.9, 0.7, 2.5, 3.8], "spread": [1.6, 1.3, 1.1, 1.0]}, "desorption_of_its_by_product": {"log10_prefactor_per_second_at_250_C": 17.6, "arrhenius_activation_energy_eV_at_250_C": {"r²SCAN+rVV10": 0.54, "optB88-vdW": 0.65, "HSE06-D3(BJ)": 0.57, "ωB97M-V": 0.59}, "log10_rate_constant_per_second": {"r²SCAN+rVV10": [11.2, 12.4, "at once", "at once"], "rev-vdW-DF2": [12.2, "at once", "at once", "at once"], "optB88-vdW": [9.8, 11.3, 12.3, 13.0], "HSE06-D3(BJ)": [10.8, 12.1, 13.0, "at once"], "ωB97M-V": [10.6, 11.9, 12.8, "at once"], "spread": [2.4, null, null, null]}}, "log10_chance_that_a_colliding_molecule_reacts_before_it_leaves": {"r²SCAN+rVV10": [-13.5, -11.7, -10.4, -9.4], "rev-vdW-DF2": [-13.2, -11.4, -10.1, -9.2], "optB88-vdW": [-13.6, -11.7, -10.4, -9.4], "HSE06-D3(BJ)": [-14.8, -12.7, -11.2, -10.2], "ωB97M-V": [-15.0, -12.8, -11.3, -10.3], "spread": [1.8, 1.4, 1.2, 1.1]}, "log10_rate_per_site_per_second": {"r²SCAN+rVV10": [-8.7, -6.9, -5.7, -4.7], "rev-vdW-DF2": [-8.4, -6.6, -5.4, -4.5], "optB88-vdW": [-8.8, -7.0, -5.7, -4.8], "HSE06-D3(BJ)": [-10.0, -8.0, -6.5, -5.5], "ωB97M-V": [-10.2, -8.1, -6.6, -5.6], "spread": [1.8, 1.5, 1.2, 1.1]}}]}, "notes_on_the_results": {"doubts": ["The layer is crowded, in that its weakest molecule gains 0.3 eV less than a lone one in r²SCAN+rVV10. Any one molecule's loss can relieve that, so a fast loss may only thin the layer."]}, "run_times": ["r²SCAN+rVV10 relaxation, with the learned potential PET-MAD choosing the steps, 6 runs (128 to 140 atoms): 45 to 182 s each on 16 vCPUs (AMD EPYC, Intel Xeon).", "r²SCAN+rVV10 single point, with a search for lower electronic states, 9 runs (128 to 140 atoms): 53 to 164 s each on 16 vCPUs (AMD EPYC, Intel Xeon).", "r²SCAN+rVV10 relaxation of a molecule in the DFT code, with the learned potential PET-MAD choosing the steps, 2 runs (3 to 12 atoms): 14 to 22 s each on 8 vCPUs (AMD EPYC).", "r²SCAN+rVV10 single point of a molecule in the DFT code, with a search for lower electronic states, 2 runs (3 to 12 atoms): 15 to 31 s each on 8 vCPUs (AMD EPYC).", "search for the step's paths with the learned potential PET-MAD and D3(BJ) (140 atoms): 3,485 s on 32 vCPUs (Intel Xeon 6975P-C).", "r²SCAN+rVV10 search for saddles and their ends in the DFT code, with the learned potential PET-MAD choosing the steps (140 atoms): 493 s on 16 vCPUs (AMD EPYC).", "anneals by molecular dynamics, and relaxations with a learned potential, and not DFT (128 atoms): 21 s on one shared H100.", "rev-vdW-DF2 single point of a molecule in the DFT code, with a search for lower electronic states, 2 runs (3 to 12 atoms): 9 to 29 s each on 8 vCPUs (AMD EPYC).", "optB88-vdW single point of a molecule in the DFT code, with a search for lower electronic states, 2 runs (3 to 12 atoms): 16 to 30 s each on 8 vCPUs (AMD EPYC).", "HSE06-D3(BJ) single point of a molecule in the DFT code, with a search for lower electronic states, 2 runs (3 to 12 atoms): 10 to 34 s each on 8 vCPUs (AMD EPYC).", "ωB97M-V single point of a molecule in the DFT code, with a search for lower electronic states, 2 runs (3 to 12 atoms): 44 to 83 s each on 8 vCPUs (AMD EPYC).", "rev-vdW-DF2 single point, with a search for lower electronic states (137 atoms): 44 s on 16 vCPUs (AMD EPYC).", "optB88-vdW single point, with a search for lower electronic states (137 atoms): 111 s on 16 vCPUs (Intel Xeon).", "HSE06-D3(BJ) single point, with a search for lower electronic states (137 atoms): 445 s on 16 vCPUs (Intel Xeon).", "ωB97M-V single point, with a search for lower electronic states (137 atoms): 1,572 s on 16 vCPUs (Intel Xeon).", "rev-vdW-DF2 single points on 4 structures in the DFT code, with a search for lower electronic states (140 atoms): 344 s on 16 vCPUs (Intel Xeon).", "optB88-vdW single points on 4 structures in the DFT code, with a search for lower electronic states (140 atoms): 166 s on 16 vCPUs (AMD EPYC).", "HSE06-D3(BJ) single points on 4 structures in the DFT code, with a search for lower electronic states (140 atoms): 686 s on 16 vCPUs (AMD EPYC).", "ωB97M-V single points on 4 structures in the DFT code, with a search for lower electronic states (140 atoms): 3,538 s on 16 vCPUs (Intel Xeon).", "r²SCAN+rVV10 force constants by finite differences in the DFT code, 10 runs (128 to 140 atoms): 299 to 1,696 s each on 16 vCPUs (AMD EPYC, Intel Xeon).", "r²SCAN+rVV10 force constants by finite differences in the DFT code, 2 runs (3 to 12 atoms): 57 to 325 s each on 8 vCPUs (AMD EPYC)."]}